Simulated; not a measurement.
{"material": "amorphous MgZrO₃ on Ge", "family": "amorphous insulators on silicon, germanium and other cubic channels", "design": {"channel": "Ge", "host": "Mg", "guest": "Zr", "share": 0.5, "nitrogen": 0}, "what": "one periodic stack of amorphous MgZrO₃ and Ge(001), with two interfaces", "formula": "Mg27Zr27Ge88O97", "method": "A stack is periodic, with two abrupt interfaces on Ge(001), and has no native oxide, interlayer, hydrogen or fixed charge. The insulator has just enough extra anions to take the electrons of the faces' cut bonds. The insulator was melted and quenched between the faces by the learned potential PET-MAD, with every mass set to 25 u, under restraints that keep the channel whole, its back bonds free of anions, the anions apart and the film unpolarised. Then r²SCAN relaxed it for up to about eight steps at one k-point, with the channel's inner planes held, and lined up the two sides by the potentials at their atoms. The insulator's edges are medians over 6 cells of the glass alone, which PET-MAD quenched and r²SCAN relaxed. They are from PBE0 with 1/ε∞ of exact exchange, in one snapshot of PET-MAD's zero-point and 300 K vibrations. The channel's edges are HSE06's at r²SCAN's lattice, with the valence edge raised as spin–orbit coupling raises r²SCAN's. The code is our DFT code, but for the channel's lattice and spin–orbit shift and the glass's ε∞, which are VASP's.", "check_against_measurements": {"summary": "This method failed its check, against internal photoemission from one group on 12 channels and photoemission from seven groups on silicon. Between channels, a change in the insulator's conduction edge over the channel's valence edge was 0.68 eV off (root mean square), where 0.5 was allowed and predicting no change gives 0.70. A change of insulator was 0.69 eV off for electrons, against 0.64, and 0.87 for holes, against 0.92. Without silica, both were about twice as far off as predicting no change. Against internal photoemission, the conduction edges of insulators other than silica lay 0.5 eV too low on silicon, on average, and 0.5 eV too high on germanium. Barriers for holes were 0.7 eV too high on average, and Al₂O₃'s and HfO₂'s on silicon 0.9 to 2.3 eV too high. Nine of the alloy channels weren't compared, SiGe among them. The channel's gap, which the barrier for electrons subtracts, is unchecked, as are the density, the permittivity and the bonds.", "properties": {}}, "caveats": ["The potential feels no long-range field, and it sets where the ions near the interface end up, and so the interface's dipole. Melting eight pairs again in r²SCAN moved their mean barriers by up to 0.7 eV, and the standard errors leave that out.", "A stack has a gap if r²SCAN gives it over 0.3 eV at its one k-point. The others are averaged in, and the mean is unsound if they are the majority.", "By our own rule, a cell is partly crystallised if its cations' strongest Bragg peak is over half a perfect crystal's. Glassy ones have 0.15 to 0.4 of it, and some lie between.", "The hybrid's gaps of these glasses can miss those of real films by about 2 eV either way. Silica's is 9.9 eV against a measured 8.9 (Afanas'ev and Stesmans, 2000)."], "this_stack": {"electron_barrier_ev": 2.554, "hole_barrier_ev": 2.791, "r2scan_gap_at_one_k_point_ev": 0.833}, "mean_of_all_stacks": {"electron_barrier_ev": 2.514, "hole_barrier_ev": 2.831, "percent_with_a_gap": 100.0}, "partly_crystallised": false, "strongest_bragg_peak_of_the_cations": 0.21, "mean_atom_of_the_channel_faces": {"bonds_to_insulator_anions": 2.062, "bonds_to_insulator_cations": 0.188, "bonds_along_the_face": 0.0, "share_with_under_four_bonds": 0.0}, "largest_force_left_ev_angstrom": 0.477, "quench_ps": 14.1, "structure_from_learned_potential": {"lattice_angstrom": [[11.361, 0.0, 0.0], [0.0, 11.361, 0.0], [0.0, 0.0, 31.509]], "sites_fractional": [["Ge", 0.0217, 0.9991, 0.45], ["Ge", 0.2333, 0.2387, 0.4405], ["Ge", 0.9936, 0.5003, 0.4479], ["Ge", 0.2829, 0.7706, 0.4541], ["Ge", 0.4993, 0.9871, 0.4468], ["Ge", 0.8042, 0.2742, 0.4588], ["Ge", 0.5105, 0.4995, 0.4592], ["Ge", 0.7758, 0.7604, 0.4586], ["Ge", 0.1254, 0.3871, 0.4018], ["Ge", 0.3857, 0.1276, 0.4029], ["Ge", 0.1364, 0.8672, 0.4047], ["Ge", 0.3856, 0.6204, 0.4103], ["Ge", 0.6457, 0.381, 0.4128], ["Ge", 0.8817, 0.1226, 0.4092], ["Ge", 0.6384, 0.8665, 0.4083], ["Ge", 0.8655, 0.6241, 0.4058], ["Ge", 0.0004, 0.2506, 0.3611], ["Ge", 0.2537, 0.0012, 0.3602], ["Ge", 1.0, 0.7474, 0.3621], ["Ge", 0.2573, 0.5083, 0.3609], ["Ge", 0.5131, 0.2589, 0.3633], ["Ge", 0.7519, 0.0013, 0.3629], ["Ge", 0.5044, 0.7487, 0.3629], ["Ge", 0.7493, 0.4999, 0.3604], ["Ge", 0.125, 0.125, 0.3155], ["Ge", 0.375, 0.375, 0.3155], ["Ge", 0.125, 0.625, 0.3155], ["Ge", 0.375, 0.875, 0.3155], ["Ge", 0.625, 0.125, 0.3155], ["Ge", 0.875, 0.375, 0.3155], ["Ge", 0.625, 0.625, 0.3155], ["Ge", 0.875, 0.875, 0.3155], ["Ge", 0.0, 0.0, 0.2704], ["Ge", 0.25, 0.25, 0.2704], ["Ge", 0.0, 0.5, 0.2704], ["Ge", 0.25, 0.75, 0.2704], ["Ge", 0.5, 0.0, 0.2704], ["Ge", 0.75, 0.25, 0.2704], ["Ge", 0.5, 0.5, 0.2704], ["Ge", 0.75, 0.75, 0.2704], ["Ge", 0.125, 0.375, 0.2253], ["Ge", 0.375, 0.125, 0.2253], ["Ge", 0.125, 0.875, 0.2253], ["Ge", 0.375, 0.625, 0.2253], ["Ge", 0.625, 0.375, 0.2253], ["Ge", 0.875, 0.125, 0.2253], ["Ge", 0.625, 0.875, 0.2253], ["Ge", 0.875, 0.625, 0.2253], ["Ge", 0.0, 0.25, 0.1803], ["Ge", 0.25, 0.0, 0.1803], ["Ge", 0.0, 0.75, 0.1803], ["Ge", 0.25, 0.5, 0.1803], ["Ge", 0.5, 0.25, 0.1803], ["Ge", 0.75, 0.0, 0.1803], ["Ge", 0.5, 0.75, 0.1803], ["Ge", 0.75, 0.5, 0.1803], ["Ge", 0.125, 0.125, 0.1352], ["Ge", 0.375, 0.375, 0.1352], ["Ge", 0.125, 0.625, 0.1352], ["Ge", 0.375, 0.875, 0.1352], ["Ge", 0.625, 0.125, 0.1352], ["Ge", 0.875, 0.375, 0.1352], ["Ge", 0.625, 0.625, 0.1352], ["Ge", 0.875, 0.875, 0.1352], ["Ge", 0.0053, 0.9962, 0.0902], ["Ge", 0.2557, 0.2451, 0.0862], ["Ge", 0.0063, 0.4923, 0.0883], ["Ge", 0.2555, 0.748, 0.0872], ["Ge", 0.5008, 0.9994, 0.0864], ["Ge", 0.7546, 0.2469, 0.0888], ["Ge", 0.497, 0.5044, 0.0906], ["Ge", 0.7505, 0.7501, 0.0929], ["Ge", 0.1282, 0.3666, 0.0395], ["Ge", 0.3893, 0.1281, 0.0356], ["Ge", 0.1409, 0.8858, 0.0429], ["Ge", 0.3763, 0.6199, 0.0399], ["Ge", 0.6329, 0.3874, 0.0492], ["Ge", 0.8807, 0.1155, 0.0445], ["Ge", 0.632, 0.8682, 0.0455], ["Ge", 0.8782, 0.6294, 0.0505], ["Ge", 0.0113, 0.2201, 0.9958], ["Ge", 0.2356, 0.0256, 0.9889], ["Ge", 0.9943, 0.7638, 0.0082], ["Ge", 0.276, 0.469, 0.9938], ["Ge", 0.513, 0.2864, 0.9975], ["Ge", 0.7767, 0.9683, 0.9999], ["Ge", 0.5258, 0.7328, 0.9984], ["Ge", 0.7386, 0.5315, 0.0044], ["O", 0.7333, 0.726, 0.5113], ["O", 0.4927, 0.8062, 0.9506], ["O", 0.765, 0.986, 0.8568], ["O", 0.3001, 0.3056, 0.6784], ["O", 0.6798, 0.8549, 0.6612], ["Zr", 0.8274, 0.6882, 0.7642], ["Zr", 0.3523, 0.3184, 0.7936], ["O", 0.1023, 0.4299, 0.6494], ["O", 0.3945, 0.3708, 0.8525], ["Mg", 0.4765, 0.1343, 0.6015], ["O", 0.1365, 0.1178, 0.452], ["O", 0.5545, 0.7717, 0.8666], ["O", 0.5869, 0.1311, 0.7163], ["Zr", 0.6601, 0.9139, 0.8979], ["O", 0.8159, 0.4755, 0.9616], ["O", 0.4679, 0.546, 0.9024], ["Mg", 0.107, 0.5896, 0.9168], ["O", 0.5094, 0.8109, 0.5597], ["Zr", 0.9323, 0.7903, 0.9129], ["O", 0.1132, 0.9619, 0.596], ["O", 0.539, 0.6736, 0.6222], ["O", 0.7136, 0.0009, 0.9511], ["O", 0.2702, 0.5675, 0.7047], ["Zr", 0.7777, 0.1791, 0.8378], ["O", 0.7561, 0.7618, 0.9078], ["Zr", 0.0693, 0.8382, 0.7479], ["O", 0.4159, 0.6309, 0.8185], ["Zr", 0.6943, 0.2248, 0.6718], ["Zr", 0.4098, 0.2549, 0.5285], ["Zr", 0.3261, 0.5483, 0.8675], ["Zr", 0.2993, 0.6434, 0.7643], ["O", 0.2524, 0.4669, 0.7864], ["Mg", 0.2845, 0.9253, 0.6883], ["O", 0.5522, 0.03, 0.4971], ["O", 0.7567, 0.272, 0.6158], ["Mg", 0.6329, 0.2544, 0.7624], ["Mg", 0.7622, 0.4726, 0.8279], ["O", 0.4996, 0.9906, 0.8866], ["O", 0.3543, 0.0384, 0.7278], ["O", 0.0286, 0.3407, 0.8056], ["O", 0.7303, 0.6221, 0.7076], ["O", 0.0313, 0.6975, 0.9593], ["O", 0.7539, 0.7079, 0.5932], ["O", 0.7138, 0.8324, 0.7775], ["O", 0.3826, 0.8907, 0.4698], ["Mg", 0.1965, 0.1109, 0.6083], ["O", 0.0449, 0.6026, 0.4843], ["O", 0.3422, 0.0821, 0.5467], ["O", 0.7162, 0.3531, 0.7144], ["Zr", 0.7234, 0.3429, 0.5623], ["O", 0.9359, 0.7218, 0.712], ["O", 0.1968, 0.6576, 0.8215], ["O", 0.9543, 0.6223, 0.6397], ["Zr", 0.9756, 0.0524, 0.69], ["O", 0.3856, 0.3626, 0.9804], ["O", 0.9321, 0.3681, 0.475], ["O", 0.0187, 0.7463, 0.56], ["Zr", 0.771, 0.3381, 0.9243], ["O", 0.1096, 0.6508, 0.7508], ["Mg", 0.5331, 0.3836, 0.8929], ["Zr", 0.3743, 0.6324, 0.6567], ["O", 0.6074, 0.4724, 0.5754], ["Zr", 0.3813, 0.8534, 0.9008], ["Mg", 0.6073, 0.9888, 0.7581], ["Mg", 0.9856, 0.0361, 0.5587], ["O", 0.5981, 0.0105, 0.5999], ["O", 0.1315, 0.1691, 0.855], ["Mg", 0.2297, 0.4108, 0.6054], ["O", 0.1018, 0.1606, 0.6595], ["Zr", 0.5904, 0.5146, 0.7261], ["Zr", 0.0812, 0.5841, 0.6892], ["O", 0.7679, 0.2233, 0.5103], ["O", 0.0403, 0.9075, 0.8889], ["Zr", 0.4079, 0.1744, 0.6909], ["Mg", 0.5219, 0.1246, 0.8484], ["Mg", 0.7664, 0.9745, 0.623], ["O", 0.14, 0.9926, 0.7809], ["O", 0.48, 0.6518, 0.7416], ["O", 0.8224, 0.9796, 0.5622], ["O", 0.1807, 0.6959, 0.6459], ["O", 0.632, 0.6264, 0.9771], ["Mg", 0.1611, 0.0295, 0.8893], ["Mg", 0.1832, 0.1044, 0.5156], ["Zr", 0.5566, 0.7341, 0.8027], ["Mg", 0.6763, 0.0716, 0.5405], ["O", 0.5396, 0.5972, 0.5003], ["O", 0.4831, 0.8926, 0.7861], ["Mg", 0.4811, 0.4117, 0.6183], ["Zr", 0.0765, 0.1619, 0.7936], ["O", 0.3476, 0.5319, 0.6089], ["Zr", 0.0797, 0.521, 0.805], ["Mg", 0.9009, 0.3566, 0.7576], ["O", 0.6735, 0.5941, 0.7911], ["Mg", 0.429, 0.9357, 0.5296], ["O", 0.6022, 0.3075, 0.9518], ["O", 0.3897, 0.8192, 0.6592], ["O", 0.4955, 0.3616, 0.7591], ["O", 0.9014, 0.8452, 0.4729], ["O", 0.7643, 0.3207, 0.7966], ["Zr", 0.0645, 0.8104, 0.6196], ["Zr", 0.1303, 0.3015, 0.6986], ["Mg", 0.0509, 0.3172, 0.8685], ["O", 0.0616, 0.9728, 0.5049], ["Zr", 0.5335, 0.8502, 0.6249], ["O", 0.8149, 0.0906, 0.6666], ["Zr", 0.8026, 0.7192, 0.6569], ["O", 0.988, 0.2025, 0.7299], ["O", 0.9129, 0.2577, 0.9559], ["O", 0.9516, 0.7923, 0.7961], ["O", 0.6949, 0.4724, 0.8857], ["Mg", 0.986, 0.4886, 0.6027], ["O", 0.8976, 0.5409, 0.794], ["O", 0.8767, 0.2977, 0.8749], ["O", 0.4586, 0.3719, 0.4844], ["O", 0.0044, 0.6731, 0.877], ["O", 0.1184, 0.4616, 0.5619], ["O", 0.5704, 0.2173, 0.5546], ["O", 0.5042, 0.4956, 0.6743], ["O", 0.8931, 0.8667, 0.9814], ["O", 0.2703, 0.7116, 0.8979], ["Zr", 0.6046, 0.6535, 0.5581], ["Mg", 0.1422, 0.6092, 0.5353], ["Zr", 0.3229, 0.9771, 0.7886], ["O", 0.2249, 0.5015, 0.9442], ["O", 0.9153, 0.1018, 0.8083], ["O", 0.0316, 0.4413, 0.7271], ["O", 0.3849, 0.1396, 0.8099], ["O", 0.2153, 0.2415, 0.7566], ["O", 0.1343, 0.4719, 0.8673], ["Mg", 0.0218, 0.3343, 0.5358], ["O", 0.2632, 0.8211, 0.7504], ["O", 0.2227, 0.7435, 0.5047], ["Mg", 0.623, 0.6304, 0.9078], ["O", 0.8813, 0.413, 0.5623], ["O", 0.1198, 0.1233, 0.97], ["Mg", 0.8439, 0.8035, 0.5514], ["O", 0.1083, 0.9134, 0.6868], ["O", 0.0807, 0.181, 0.5582], ["Mg", 0.141, 0.7857, 0.8568], ["O", 0.3527, 0.0729, 0.6423], ["O", 0.6394, 0.2353, 0.8761], ["O", 0.5295, 0.2484, 0.6465], ["O", 0.2491, 0.263, 0.4958], ["Mg", 0.8551, 0.9387, 0.8009], ["O", 0.2724, 0.9683, 0.9377], ["O", 0.2733, 0.9173, 0.8511], ["O", 0.6398, 0.1145, 0.7999], ["O", 0.9296, 0.9586, 0.7396], ["O", 0.3588, 0.3052, 0.5846], ["Mg", 0.0511, 0.7931, 0.5002], ["O", 0.9056, 0.8686, 0.6404]]}, "structure_after_r2scan": {"lattice_angstrom": [[11.361, 0.0, 0.0], [0.0, 11.361, 0.0], [0.0, 0.0, 31.509]], "sites_fractional": [["Ge", 0.0147, 0.9963, 0.4495], ["Ge", 0.2225, 0.2383, 0.4421], ["Ge", 0.9841, 0.4954, 0.448], ["Ge", 0.2711, 0.7675, 0.4543], ["Ge", 0.4906, 0.9809, 0.4456], ["Ge", 0.7937, 0.2712, 0.4593], ["Ge", 0.4997, 0.4956, 0.4574], ["Ge", 0.7658, 0.7608, 0.4571], ["Ge", 0.1198, 0.3854, 0.4022], ["Ge", 0.3798, 0.1303, 0.4054], ["Ge", 0.1308, 0.8667, 0.4047], ["Ge", 0.3774, 0.6192, 0.4101], ["Ge", 0.642, 0.3829, 0.4131], ["Ge", 0.8755, 0.1213, 0.4101], ["Ge", 0.6311, 0.8657, 0.4065], ["Ge", 0.8602, 0.622, 0.406], ["Ge", 0.9965, 0.2479, 0.3611], ["Ge", 0.2524, 0.0007, 0.3608], ["Ge", 0.9973, 0.745, 0.3618], ["Ge", 0.2531, 0.5047, 0.3602], ["Ge", 0.5103, 0.257, 0.3635], ["Ge", 0.7495, 0.0002, 0.362], ["Ge", 0.4996, 0.7449, 0.3619], ["Ge", 0.7473, 0.4981, 0.3595], ["Ge", 0.125, 0.125, 0.3155], ["Ge", 0.375, 0.375, 0.3155], ["Ge", 0.125, 0.625, 0.3155], ["Ge", 0.375, 0.875, 0.3155], ["Ge", 0.625, 0.125, 0.3155], ["Ge", 0.875, 0.375, 0.3155], ["Ge", 0.625, 0.625, 0.3155], ["Ge", 0.875, 0.875, 0.3155], ["Ge", 0.0, 0.0, 0.2704], ["Ge", 0.25, 0.25, 0.2704], ["Ge", 0.0, 0.5, 0.2704], ["Ge", 0.25, 0.75, 0.2704], ["Ge", 0.5, 0.0, 0.2704], ["Ge", 0.75, 0.25, 0.2704], ["Ge", 0.5, 0.5, 0.2704], ["Ge", 0.75, 0.75, 0.2704], ["Ge", 0.125, 0.375, 0.2253], ["Ge", 0.375, 0.125, 0.2253], ["Ge", 0.125, 0.875, 0.2253], ["Ge", 0.375, 0.625, 0.2253], ["Ge", 0.625, 0.375, 0.2253], ["Ge", 0.875, 0.125, 0.2253], ["Ge", 0.625, 0.875, 0.2253], ["Ge", 0.875, 0.625, 0.2253], ["Ge", 0.0, 0.25, 0.1803], ["Ge", 0.25, 0.0, 0.1803], ["Ge", 0.0, 0.75, 0.1803], ["Ge", 0.25, 0.5, 0.1803], ["Ge", 0.5, 0.25, 0.1803], ["Ge", 0.75, 0.0, 0.1803], ["Ge", 0.5, 0.75, 0.1803], ["Ge", 0.75, 0.5, 0.1803], ["Ge", 0.125, 0.125, 0.1352], ["Ge", 0.375, 0.375, 0.1352], ["Ge", 0.125, 0.625, 0.1352], ["Ge", 0.375, 0.875, 0.1352], ["Ge", 0.625, 0.125, 0.1352], ["Ge", 0.875, 0.375, 0.1352], ["Ge", 0.625, 0.625, 0.1352], ["Ge", 0.875, 0.875, 0.1352], ["Ge", 0.998, 0.0048, 0.0874], ["Ge", 0.2531, 0.247, 0.0876], ["Ge", 0.0025, 0.4953, 0.0897], ["Ge", 0.2492, 0.7522, 0.0877], ["Ge", 0.4979, 0.001, 0.0873], ["Ge", 0.7522, 0.2484, 0.0881], ["Ge", 0.4912, 0.5091, 0.0913], ["Ge", 0.7465, 0.7525, 0.0937], ["Ge", 0.1304, 0.3756, 0.0424], ["Ge", 0.3767, 0.1246, 0.0371], ["Ge", 0.1257, 0.8801, 0.0417], ["Ge", 0.3707, 0.627, 0.0402], ["Ge", 0.6197, 0.3838, 0.0506], ["Ge", 0.8788, 0.1312, 0.0368], ["Ge", 0.6291, 0.8716, 0.0457], ["Ge", 0.8658, 0.6234, 0.0516], ["Ge", 0.0264, 0.2492, 0.9906], ["Ge", 0.2219, 0.0226, 0.9911], ["Ge", 0.9768, 0.7542, 0.008], ["Ge", 0.2658, 0.4815, 0.9939], ["Ge", 0.4877, 0.2878, 0.0014], ["Ge", 0.7713, 0.9689, 0.999], ["Ge", 0.5206, 0.736, 0.9994], ["Ge", 0.7233, 0.525, 0.0062], ["O", 0.7194, 0.7261, 0.5091], ["O", 0.4869, 0.8014, 0.9499], ["O", 0.7276, 0.9825, 0.8581], ["O", 0.2575, 0.291, 0.6812], ["O", 0.6423, 0.8476, 0.6608], ["Zr", 0.7818, 0.6811, 0.7661], ["Zr", 0.3057, 0.3169, 0.7959], ["O", 0.0677, 0.4252, 0.6522], ["O", 0.3444, 0.3679, 0.855], ["Mg", 0.446, 0.1318, 0.5985], ["O", 0.1336, 0.111, 0.4525], ["O", 0.5175, 0.7722, 0.8674], ["O", 0.5423, 0.1239, 0.7167], ["Zr", 0.6315, 0.9093, 0.9011], ["O", 0.7936, 0.453, 0.9641], ["O", 0.4341, 0.5381, 0.9056], ["Mg", 0.0366, 0.5161, 0.9281], ["O", 0.4812, 0.8031, 0.5592], ["Zr", 0.9014, 0.7582, 0.9131], ["O", 0.077, 0.9551, 0.5992], ["O", 0.5034, 0.6674, 0.6218], ["O", 0.7002, 0.9996, 0.9515], ["O", 0.2267, 0.5593, 0.7082], ["Zr", 0.733, 0.1691, 0.8398], ["O", 0.724, 0.7528, 0.9081], ["Zr", 0.0223, 0.8301, 0.752], ["O", 0.3719, 0.625, 0.822], ["Zr", 0.6533, 0.221, 0.6731], ["Zr", 0.3892, 0.2632, 0.5276], ["Zr", 0.2807, 0.5447, 0.8754], ["Zr", 0.2511, 0.6308, 0.7691], ["O", 0.1984, 0.4595, 0.7892], ["Mg", 0.2386, 0.8941, 0.6951], ["O", 0.552, 0.0122, 0.4953], ["O", 0.7246, 0.2777, 0.6193], ["Mg", 0.5872, 0.2479, 0.7642], ["Mg", 0.711, 0.4699, 0.8262], ["O", 0.4763, 0.9933, 0.8897], ["O", 0.3053, 0.0288, 0.7266], ["O", 0.981, 0.3337, 0.8135], ["O", 0.6872, 0.6165, 0.7091], ["O", 0.9921, 0.6661, 0.9617], ["O", 0.7239, 0.7036, 0.5936], ["O", 0.6666, 0.8256, 0.778], ["O", 0.3736, 0.8855, 0.4685], ["Mg", 0.1508, 0.1041, 0.614], ["O", 0.0302, 0.5967, 0.4855], ["O", 0.3355, 0.0871, 0.5399], ["O", 0.6638, 0.3491, 0.7166], ["Zr", 0.6965, 0.3406, 0.564], ["O", 0.8925, 0.7155, 0.7148], ["O", 0.1554, 0.6466, 0.8285], ["O", 0.9211, 0.6199, 0.6415], ["Zr", 0.9305, 0.0452, 0.6932], ["O", 0.3691, 0.3696, 0.9799], ["O", 0.9225, 0.3627, 0.4749], ["O", 0.9949, 0.7431, 0.5612], ["Zr", 0.7204, 0.3417, 0.9215], ["O", 0.0632, 0.642, 0.7563], ["Mg", 0.4816, 0.3753, 0.8932], ["Zr", 0.3364, 0.6275, 0.6614], ["O", 0.5791, 0.4692, 0.5765], ["Zr", 0.3599, 0.8539, 0.9009], ["Mg", 0.5626, 0.9817, 0.7586], ["Mg", 0.9625, 0.0302, 0.5587], ["O", 0.5644, 0.0032, 0.5982], ["O", 0.0883, 0.1517, 0.859], ["Mg", 0.1991, 0.4039, 0.6091], ["O", 0.0542, 0.1542, 0.6625], ["Zr", 0.5482, 0.5068, 0.7289], ["Zr", 0.0415, 0.5754, 0.6935], ["O", 0.7528, 0.2212, 0.5104], ["O", 0.013, 0.8798, 0.8938], ["Zr", 0.3671, 0.1591, 0.6878], ["Mg", 0.4788, 0.1196, 0.8484], ["Mg", 0.731, 0.9678, 0.6233], ["O", 0.0946, 0.9852, 0.785], ["O", 0.4323, 0.6457, 0.7443], ["O", 0.7985, 0.9755, 0.5631], ["O", 0.146, 0.6991, 0.6525], ["O", 0.6178, 0.6199, 0.9789], ["Mg", 0.1279, 0.014, 0.8922], ["Mg", 0.1678, 0.1067, 0.5172], ["Zr", 0.5076, 0.7294, 0.8028], ["Mg", 0.6583, 0.0701, 0.5396], ["O", 0.5227, 0.5883, 0.5005], ["O", 0.4362, 0.8895, 0.7872], ["Mg", 0.4509, 0.4151, 0.6191], ["Zr", 0.0317, 0.1567, 0.7981], ["O", 0.309, 0.5319, 0.6125], ["Zr", 0.0316, 0.5149, 0.8162], ["Mg", 0.8634, 0.3512, 0.7628], ["O", 0.6263, 0.5889, 0.7918], ["Mg", 0.4211, 0.9366, 0.5282], ["O", 0.5741, 0.2905, 0.9545], ["O", 0.3573, 0.8132, 0.6621], ["O", 0.4527, 0.3617, 0.7637], ["O", 0.8945, 0.8444, 0.4686], ["O", 0.722, 0.314, 0.7994], ["Zr", 0.0282, 0.8039, 0.6234], ["Zr", 0.0862, 0.2933, 0.7019], ["Mg", 0.0137, 0.296, 0.8797], ["O", 0.0453, 0.9729, 0.5054], ["Zr", 0.4967, 0.843, 0.6249], ["O", 0.7721, 0.0849, 0.6678], ["Zr", 0.7659, 0.7131, 0.6593], ["O", 0.9447, 0.1953, 0.7335], ["O", 0.9976, 0.3309, 0.9445], ["O", 0.9017, 0.7848, 0.7994], ["O", 0.6587, 0.473, 0.8862], ["Mg", 0.9566, 0.4846, 0.6048], ["O", 0.8525, 0.5334, 0.7967], ["O", 0.8335, 0.2597, 0.8851], ["O", 0.4394, 0.3649, 0.4782], ["O", 0.9622, 0.628, 0.8802], ["O", 0.0914, 0.4588, 0.5649], ["O", 0.5505, 0.2157, 0.5529], ["O", 0.4629, 0.4917, 0.6766], ["O", 0.8761, 0.8556, 0.9807], ["O", 0.2557, 0.7146, 0.9008], ["Zr", 0.5784, 0.6502, 0.5588], ["Mg", 0.1223, 0.6051, 0.5378], ["Zr", 0.2773, 0.9764, 0.7889], ["O", 0.2054, 0.5127, 0.9449], ["O", 0.8686, 0.0977, 0.8085], ["O", 0.9839, 0.4315, 0.7276], ["O", 0.3417, 0.1366, 0.8107], ["O", 0.1663, 0.2367, 0.7608], ["O", 0.1027, 0.4501, 0.873], ["Mg", 0.0004, 0.3311, 0.5377], ["O", 0.2166, 0.8115, 0.754], ["O", 0.206, 0.7402, 0.5042], ["Mg", 0.5801, 0.6338, 0.9091], ["O", 0.8562, 0.4065, 0.5631], ["O", 0.1155, 0.1271, 0.9714], ["Mg", 0.8192, 0.7977, 0.5535], ["O", 0.0634, 0.9065, 0.6911], ["O", 0.0604, 0.1759, 0.5605], ["Mg", 0.1247, 0.7749, 0.8644], ["O", 0.3168, 0.0713, 0.6368], ["O", 0.5891, 0.2408, 0.8742], ["O", 0.4927, 0.2431, 0.6461], ["O", 0.2238, 0.2714, 0.4974], ["Mg", 0.8073, 0.9332, 0.8013], ["O", 0.2518, 0.9622, 0.9404], ["O", 0.2433, 0.915, 0.8541], ["O", 0.5976, 0.1053, 0.8008], ["O", 0.8827, 0.9503, 0.7423], ["O", 0.3364, 0.3117, 0.5835], ["Mg", 0.0346, 0.7916, 0.5017], ["O", 0.8675, 0.8623, 0.6426]]}, "definitions": "The barrier for holes is the channel's valence edge less the insulator's, and that for electrons is the insulator's conduction edge less the channel's. By our own rule, the glass's valence edge passes over one filled level for every 20 anions, which in oxides usually puts it 0.2 to 0.7 eV under the highest, and with nitrogen can put it further. Its conduction edge passes over up to as many empty levels that are spread over fewer than ten atoms.", "run_times": ["r²SCAN and HSE06 on the channel's crystal in our DFT code (8 atoms): 44 s on 16 vCPUs (Intel Xeon).", "melt, quench and vibrations of the glass with PET-MAD, 6 runs (110 atoms): 1,913 to 2,056 s each on 4 vCPUs (AMD EPYC).", "r²SCAN relaxation of the glass in our DFT code, 6 runs (110 atoms): 125 to 583 s each on 16 vCPUs (AMD EPYC).", "levels of the glass in our DFT code, once with HSE06 and twice with dielectric-dependent PBE0, 6 runs (110 atoms): 225 to 669 s each on 16 vCPUs (AMD EPYC).", "melt and quench of the insulator on the channel with PET-MAD, 10 runs (239 atoms): 632 to 1,253 s each on 16 vCPUs (AMD EPYC, Intel Xeon).", "r²SCAN relaxation of the stack in our DFT code, 10 runs (239 atoms): 244 to 863 s each on 16 vCPUs (AMD EPYC, Intel Xeon)."]}